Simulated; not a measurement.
{"formula": "YIrZn", "space_group": "Pnma", "property": "orbital make-up of the electronic states", "method": {"name": "r²SCAN, with Löwdin's projections of the states", "program": "our DFT code", "known_error": "In our tests on 61 crystals, our DFT code and VASP agreed within 0.05 eV on a centre and 1 point on a share nine times in ten, but another choice of orbitals often changes a share by 10 to 60% of itself, and typically moves a centre by 0.1 eV, or by 0.3 for an early metal's d and 0.7 for a metal's p."}, "notes": ["Our DFT code projects the states on free atoms' orbitals, made orthogonal by Löwdin's method, and our own script averages over energy, so counts and shares are approximate.", "A shell's centre is the mean energy of the middle 80% of its filled states, over all its element's atoms, and its marks are the means around their 10% and 90% points. Its count includes its share of the bonds, so a formally empty shell has one too.", "In our tests against measurement (in arXiv:1505.05245 and arXiv:2007.11150), r²SCAN put the d states of Zn and Cd 1.6 to 3.2 eV too high.", "Energies are from the Fermi level, and states are counted down to −12 eV, or −17 for Y 4d and Zn 3d. A shell may have gaps between its marks, so its centre is a mean and needn't be a level. Weight in a distant band can pull a mark far out, and the centre too.", "Densities of states are of both spins, and are converged to about 5%, except beside narrow peaks and in dips. Those at the Fermi level are averaged over about 0.1 eV, so beside a steep edge they take in its tail.", "The rest of the states lies in shells that aren't named, such as most elements' outer s, or in no orbital, as between the atoms. Most metals' empty p shells aren't projected on, so their neighbours' counts and shares take in part of that weight.", "The d shell of Y is wide enough to take in part of the neighbours' states, so its weight in the filled states and at the Fermi level can be too high.", "These states are calculated without spin–orbit coupling, which would split Ir 5d."], "structure": {"cell": {"a": 6.904, "b": 4.115, "c": 7.949}, "sites": [["Y", "4c", 0.0285, 0.25, 0.1853], ["Ir", "4c", 0.2648, 0.25, 0.8827], ["Zn", "4c", 0.1465, 0.25, 0.5679]], "relaxed_in": "r²SCAN", "starting_structure": "a guess, made by putting other elements into another crystal's structure, and relaxing or resizing it with learned potentials"}, "values": {"filled_shells": {"Y 4d": {"electrons_per_atom": 2.2, "centre_eV": -2.79, "lower_mark_eV": -5.5, "upper_mark_eV": -0.7}, "Ir 5d": {"electrons_per_atom": 8.4, "centre_eV": -2.42, "lower_mark_eV": -4.0, "upper_mark_eV": -1.4}, "Zn 3d": {"electrons_per_atom": 9.9, "centre_eV": -7.27, "lower_mark_eV": -7.4, "upper_mark_eV": -7.0}}, "states_at_the_fermi_level_per_eV_per_atom": 0.47, "mean_states_per_eV_per_atom_in_ranges_from_the_fermi_level": {"−1.5 to 0 eV": 0.42, "−0.3 to 0 eV": 0.36, "0 to 0.3 eV": 0.53, "0 to 1.5 eV": 0.61}, "shares_at_the_fermi_level_percent": {"Y 4d": 40, "Ir 5d": 23, "Zn 3d": 1, "the rest": 36}, "states_at_the_fermi_level_per_eV_per_atom_of_its_element": {"Y 4d": 0.56, "Ir 5d": 0.32, "Zn 3d": 0.01}}, "ground_state": {"method": "r²SCAN", "program": "our DFT code", "energy_above_hull_meV_per_atom": 0, "magnetic_order": "none"}, "notes_on_the_results": {"notes": ["Within 1.5 eV of the Fermi level the density of states, per eV and atom and averaged over about 0.1 eV, is highest (0.85) at +1.30 eV. Within 1.5 eV of the Fermi level it is lowest (0.28) at −0.35 eV."]}, "run_times": {"this_property": ["Our DFT code, r²SCAN single point with density of states (12 atoms, 225 k-points, 1,440-point k-mesh for the density of states): 34 s on 16 vCPUs (AMD EPYC)."]}}